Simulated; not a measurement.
{"material": "amorphous Tm₀.₈Y₀.₂O₁.₅ on monolayer WS₂", "family": "amorphous insulators on monolayer channels", "design": {"channel": "WS2", "host": "Tm", "guest": "Y", "share": 0.2, "nitrogen": 0}, "what": "one periodic stack of amorphous Tm₀.₈Y₀.₂O₁.₅ and monolayer WS₂, with two interfaces", "formula": "Tm35W12Y9H8O70S24", "method": "A stack is periodic, with one perfect trigonal prismatic sheet of 12 formula units between the two faces of a film of the insulator. The film was melted and quenched alone by the learned potential PET-MAD, with every mass set to 25 u, and four hydrogens on each face, which extra anions balance (two H₂O in an oxide). Restraints kept it within 21 Å, the anions apart, and each hydrogen on an anion near its face. That potential, with D3's dispersion, laid the sheet on the film and set the stack's height. Then r²SCAN+rVV10 relaxed its atoms for up to about eight steps at Γ, and r²SCAN at one other k-point lined up the sheet and the film's middle by the potentials at their atoms. The insulator's edges are medians over 6 cells of the glass alone, which PET-MAD quenched and r²SCAN relaxed. They are from PBE0 with 1/ε∞ of exact exchange, in one snapshot of PET-MAD's zero-point and 300 K vibrations. The sheet is cut from the 2H crystal, as r²SCAN+rVV10 relaxes that. Its edges are the free sheet's in HSE06, each moved as spin–orbit coupling moves r²SCAN's. The code is our DFT code, but for the crystal, the spin–orbit shifts and the glass's ε∞, which are VASP's.", "check_against_measurements": {"summary": "This method failed its check, against 20 barriers for holes by photoemission on MoS₂ and WS₂ of one or more layers. A change of insulator was 1.31 eV off (root mean square), where 0.5 was allowed and predicting no change gives 1.28. The values were 1.0 eV off, and the worst, one each of TiO₂ and ZnO, 2.5 eV. Three changes of channel on silica were 0.95 eV off, against 0.57. Six conduction edges by internal photoemission were from 0.4 eV too low to 1.4 eV too high. These figures are from before hydrogen was tethered to the anions in the melt. The channel's gap, which the barrier for electrons subtracts, is unchecked, as are the density, the permittivity and the bonds.", "properties": {}}, "known_limit": "Where our DFT code holds a lanthanide's 4f shell in the core, it uses pslibrary's PAW files with an added f projector. That projector was set by agreement with VASP, so a repeat in VASP isn't wholly independent.", "caveats": ["The barriers rest on the dipoles of the film's faces, which the potential and the assumed amount of hydrogen set, and the standard errors leave that out. The potential feels no long-range field, and nothing keeps a film unpolarised. So a stack's barriers are for the film's middle, between faces whose own can differ by 2 eV. An insulator that is grown on a sheet may meet it quite differently, and its screening of the sheet's gap isn't included.", "A stack has a gap if r²SCAN gives it over 0.3 eV at its one k-point. The others are averaged in, and the mean is unsound if they are the majority.", "The learned potential treated Tm as Lu. DFT has Tm with its 4f shell in the core, so the edges leave out any 4f levels.", "By our own rule, a cell is partly crystallised if its cations' strongest Bragg peak is over half a perfect crystal's. Glassy ones have 0.15 to 0.4 of it, and some lie between.", "The hybrid's gaps of these glasses can miss those of real films by about 2 eV either way. Silica's is 9.9 eV against a measured 8.9 (Afanas'ev and Stesmans, 2000).", "The quick quench leaves defects in some films, such as molecules of water, or silicon with under four anions."], "this_stack": {"electron_barrier_ev": 2.751, "hole_barrier_ev": 0.857, "r2scan_gap_at_one_k_point_ev": 1.794}, "mean_of_all_stacks": {"electron_barrier_ev": 3.063, "hole_barrier_ev": 0.546, "percent_with_a_gap": 100.0}, "partly_crystallised": false, "strongest_bragg_peak_of_the_cations": 0.446, "closest_pair_across_without_hydrogen": {"atoms": "S–O", "angstrom": 2.81}, "hydrogens_on_no_anion": 0, "oxygens_with_two_or_more_hydrogens": 0, "quench_ps": 15.0, "structure_from_learned_potential": {"lattice_angstrom": [[10.97, 0.0, 0.0], [-5.485, 9.5, 0.0], [0.0, 0.0, 23.668]], "sites_fractional": [["W", 0.1617, 0.6787, 0.0676], ["S", 0.8269, 0.3463, 0.0019], ["S", 0.8285, 0.3486, 0.1335], ["W", 0.3267, 0.0136, 0.0694], ["S", 0.9942, 0.6803, 0.0014], ["S", 0.9957, 0.6784, 0.1325], ["W", 0.1596, 0.1784, 0.0686], ["S", 0.8273, 0.8468, 0.0024], ["S", 0.8264, 0.8484, 0.1342], ["W", 0.3266, 0.5127, 0.0679], ["S", 0.9945, 0.18, 0.0018], ["S", 0.9925, 0.18, 0.1338], ["W", 0.4939, 0.8466, 0.0692], ["S", 0.1608, 0.5123, 0.0014], ["S", 0.1612, 0.5132, 0.134], ["W", 0.4948, 0.3457, 0.0686], ["S", 0.1599, 0.0127, 0.0026], ["S", 0.1589, 0.0126, 0.1351], ["W", 0.6606, 0.6811, 0.0688], ["S", 0.327, 0.344, 0.003], ["S", 0.3287, 0.3472, 0.1336], ["W", 0.8276, 0.0139, 0.0681], ["S", 0.4937, 0.6809, 0.0028], ["S", 0.4925, 0.678, 0.1342], ["W", 0.6594, 0.1803, 0.0688], ["S", 0.3288, 0.8488, 0.0035], ["S", 0.326, 0.8446, 0.1351], ["W", 0.8272, 0.5136, 0.0673], ["S", 0.493, 0.1793, 0.0023], ["S", 0.4936, 0.1803, 0.1352], ["W", 0.9936, 0.8468, 0.0684], ["S", 0.6603, 0.5159, 0.0033], ["S", 0.661, 0.5128, 0.1343], ["W", 0.9951, 0.3471, 0.0679], ["S", 0.6608, 0.0138, 0.0036], ["S", 0.6613, 0.0144, 0.1346], ["Tm", 0.52, 0.1628, 0.4652], ["O", 0.257, 0.5283, 0.3217], ["O", 0.7895, 0.5094, 0.323], ["Tm", 0.6349, 0.6948, 0.7319], ["Tm", 0.7219, 0.7715, 0.2696], ["O", 0.8447, 0.1663, 0.3729], ["O", 0.7441, 0.5755, 0.7123], ["O", 0.8839, 0.8312, 0.5624], ["O", 0.8337, 0.501, 0.5565], ["O", 0.6739, 0.4281, 0.4342], ["O", 0.2161, 0.4734, 0.6095], ["Tm", 0.4088, 0.9153, 0.5726], ["O", 0.0086, 0.0365, 0.4367], ["Tm", 0.8903, 0.5153, 0.472], ["Y", 0.2815, 0.0809, 0.7548], ["O", 0.2922, 0.5729, 0.7949], ["Tm", 0.7511, 0.5875, 0.6177], ["Tm", 0.5663, 0.0536, 0.7966], ["Tm", 0.3447, 0.3973, 0.3044], ["O", 0.929, 0.372, 0.6529], ["O", 0.6528, 0.4122, 0.8891], ["Tm", 0.4373, 0.3301, 0.8597], ["O", 0.5495, 0.8307, 0.3761], ["Tm", 0.8508, 0.205, 0.7158], ["Tm", 0.7703, 0.324, 0.3665], ["O", 0.9747, 0.6918, 0.6451], ["Tm", 0.0898, 0.5854, 0.6463], ["Tm", 0.2093, 0.8419, 0.4608], ["O", 0.245, 0.2299, 0.8107], ["O", 0.5293, 0.1378, 0.5659], ["Y", 0.3035, 0.7296, 0.2866], ["Tm", 0.6016, 0.3538, 0.7272], ["O", 0.4821, 0.1943, 0.8092], ["O", 0.3862, 0.2712, 0.7003], ["O", 0.5558, 0.8231, 0.2528], ["Y", 0.345, 0.0586, 0.3308], ["O", 0.3743, 0.5843, 0.4842], ["Tm", 0.0316, 0.2012, 0.828], ["O", 0.1652, 0.3288, 0.2406], ["O", 0.5718, 0.939, 0.8759], ["Y", 0.0801, 0.9145, 0.6127], ["Tm", 0.7447, 0.6132, 0.8458], ["O", 0.9782, 0.7331, 0.4409], ["Tm", 0.9884, 0.9884, 0.3473], ["O", 0.1161, 0.9123, 0.3201], ["Tm", 0.8988, 0.171, 0.4619], ["Tm", 0.5465, 0.8091, 0.464], ["O", 0.6472, 0.714, 0.8839], ["O", 0.1548, 0.2051, 0.3433], ["O", 0.6718, 0.7412, 0.6444], ["O", 0.1836, 0.1484, 0.6041], ["O", 0.8106, 0.1031, 0.795], ["O", 0.6609, 0.6825, 0.4523], ["Tm", 0.6284, 0.0012, 0.3258], ["O", 0.5585, 0.5717, 0.2929], ["O", 0.3957, 0.2629, 0.5012], ["Tm", 0.3495, 0.7422, 0.7319], ["Tm", 0.3031, 0.4043, 0.7487], ["O", 0.5652, 0.14, 0.3745], ["Tm", 0.9786, 0.2361, 0.2951], ["O", 0.0441, 0.3732, 0.8652], ["Y", 0.2001, 0.546, 0.4045], ["O", 0.8542, 0.0107, 0.2847], ["Tm", 0.751, 0.9144, 0.587], ["O", 0.5543, 0.8186, 0.7787], ["Tm", 0.9627, 0.7254, 0.7384], ["Tm", 0.6511, 0.5633, 0.3706], ["Tm", 0.7635, 0.9156, 0.8435], ["O", 0.8319, 0.3029, 0.2781], ["O", 0.4307, 0.9556, 0.2858], ["O", 0.3223, 0.7528, 0.641], ["O", 0.7616, 0.2617, 0.4785], ["O", 0.4169, 0.4073, 0.3944], ["O", 0.8609, 0.7024, 0.2352], ["O", 0.1135, 0.6346, 0.7331], ["O", 0.9704, 0.2694, 0.5481], ["O", 0.8218, 0.7731, 0.3506], ["Tm", 0.8688, 0.8374, 0.4724], ["Y", 0.7669, 0.2894, 0.5821], ["O", 0.2247, 0.7524, 0.3758], ["O", 0.3696, 0.9368, 0.7564], ["O", 0.5408, 0.4881, 0.7942], ["O", 0.663, 0.1997, 0.7288], ["Y", 0.4228, 0.2654, 0.5968], ["O", 0.4225, 0.5872, 0.6988], ["Tm", 0.5055, 0.4829, 0.4829], ["O", 0.2965, 0.0539, 0.4233], ["O", 0.1234, 0.6079, 0.4922], ["O", 0.9769, 0.4832, 0.3929], ["O", 0.8158, 0.7908, 0.7858], ["O", 0.3551, 0.4667, 0.8912], ["Tm", 0.0054, 0.6968, 0.3469], ["O", 0.0967, 0.9355, 0.7082], ["O", 0.5379, 0.8202, 0.5636], ["O", 0.9372, 0.6297, 0.822], ["Tm", 0.8726, 0.5007, 0.2434], ["O", 0.8346, 0.0816, 0.6445], ["O", 0.0736, 0.6334, 0.2698], ["O", 0.0821, 0.28, 0.7276], ["O", 0.5214, 0.4982, 0.5751], ["Tm", 0.4453, 0.687, 0.8614], ["O", 0.7614, 0.961, 0.4947], ["Y", 0.0653, 0.2477, 0.629], ["O", 0.6371, 0.3629, 0.6371], ["O", 0.2109, 0.8909, 0.5516], ["O", 0.4341, 0.9262, 0.481], ["Y", 0.0945, 0.5639, 0.8287], ["O", 0.4045, 0.2423, 0.274], ["O", 0.9541, 0.0315, 0.8798], ["O", 0.2675, 0.7179, 0.8828], ["Tm", 0.1665, 0.4586, 0.5235], ["Tm", 0.2308, 0.2134, 0.4316], ["Tm", 0.4431, 0.6299, 0.6121], ["O", 0.1258, 0.3337, 0.4501], ["H", 0.1672, 0.2656, 0.213], ["H", 0.4575, 0.251, 0.2405], ["H", 0.9525, 0.7762, 0.2237], ["H", 0.5634, 0.879, 0.2201], ["H", 0.581, 0.9735, 0.914], ["H", 0.7001, 0.3733, 0.9102], ["H", 0.2686, 0.7836, 0.9099], ["H", 0.2536, 0.4299, 0.8917]]}, "structure_after_r2scan": {"lattice_angstrom": [[10.97, 0.0, 0.0], [-5.485, 9.5, 0.0], [0.0, 0.0, 23.668]], "sites_fractional": [["W", 0.125, 0.6871, 0.0653], ["S", 0.7912, 0.354, 0.0011], ["S", 0.7908, 0.3568, 0.1326], ["W", 0.2895, 0.022, 0.0681], ["S", 0.9572, 0.6896, 0.9993], ["S", 0.9605, 0.6871, 0.1307], ["W", 0.1224, 0.1871, 0.0686], ["S", 0.7909, 0.8568, 0.001], ["S", 0.79, 0.8561, 0.1338], ["W", 0.2898, 0.5203, 0.066], ["S", 0.9579, 0.1878, 0.0008], ["S", 0.9561, 0.1888, 0.1346], ["W", 0.4568, 0.8546, 0.0674], ["S", 0.123, 0.519, 0.9993], ["S", 0.1253, 0.5222, 0.1329], ["W", 0.4572, 0.3555, 0.0671], ["S", 0.1234, 0.0223, 0.0013], ["S", 0.1224, 0.0201, 0.1349], ["W", 0.624, 0.6894, 0.0673], ["S", 0.2868, 0.35, 0.0018], ["S", 0.2922, 0.3566, 0.1336], ["W", 0.7914, 0.0229, 0.0678], ["S", 0.4578, 0.6889, 0.0002], ["S", 0.4545, 0.6856, 0.1326], ["W", 0.6226, 0.1891, 0.0676], ["S", 0.292, 0.858, 0.0011], ["S", 0.2889, 0.8525, 0.1335], ["W", 0.7901, 0.5226, 0.0657], ["S", 0.4555, 0.1879, 0.0008], ["S", 0.4567, 0.1894, 0.134], ["W", 0.9567, 0.8554, 0.0672], ["S", 0.6226, 0.524, 0.0008], ["S", 0.6246, 0.522, 0.1336], ["W", 0.9584, 0.3546, 0.0671], ["S", 0.6246, 0.0235, 0.0026], ["S", 0.6233, 0.0225, 0.1339], ["Tm", 0.5263, 0.152, 0.4683], ["O", 0.2154, 0.4905, 0.3126], ["O", 0.7897, 0.5235, 0.3223], ["Tm", 0.654, 0.6969, 0.7294], ["Tm", 0.7135, 0.782, 0.276], ["O", 0.8533, 0.1854, 0.3685], ["O", 0.7607, 0.5728, 0.7136], ["O", 0.9074, 0.8379, 0.5569], ["O", 0.8755, 0.5008, 0.5629], ["O", 0.683, 0.4345, 0.4334], ["O", 0.2256, 0.4675, 0.6097], ["Tm", 0.4228, 0.9107, 0.5745], ["O", 0.0163, 0.0468, 0.4305], ["Tm", 0.8969, 0.513, 0.4742], ["Y", 0.2996, 0.0758, 0.7551], ["O", 0.3079, 0.5667, 0.7937], ["Tm", 0.7679, 0.5818, 0.6189], ["Tm", 0.5832, 0.045, 0.7968], ["Tm", 0.3454, 0.3884, 0.3069], ["O", 0.9461, 0.3642, 0.6543], ["O", 0.6684, 0.4117, 0.8947], ["Tm", 0.4541, 0.3269, 0.8598], ["O", 0.5746, 0.8299, 0.3752], ["Tm", 0.8703, 0.1993, 0.7174], ["Tm", 0.7617, 0.3322, 0.3647], ["O", 0.9889, 0.6961, 0.6468], ["Tm", 0.0975, 0.5806, 0.6424], ["Tm", 0.219, 0.8323, 0.4621], ["O", 0.264, 0.2249, 0.8111], ["O", 0.5428, 0.1335, 0.5675], ["Y", 0.2931, 0.7251, 0.286], ["Tm", 0.6215, 0.3482, 0.7278], ["O", 0.5052, 0.1928, 0.8107], ["O", 0.406, 0.2656, 0.7008], ["O", 0.5442, 0.8188, 0.2495], ["Y", 0.3427, 0.0622, 0.3328], ["O", 0.3972, 0.5825, 0.5025], ["Tm", 0.0532, 0.1998, 0.8301], ["O", 0.1489, 0.2666, 0.2459], ["O", 0.588, 0.9295, 0.8773], ["Y", 0.0943, 0.913, 0.6117], ["Tm", 0.7584, 0.6071, 0.844], ["O", 0.9899, 0.7319, 0.442], ["Tm", 0.0023, 0.0056, 0.3405], ["O", 0.1168, 0.9092, 0.3155], ["Tm", 0.9047, 0.1718, 0.4591], ["Tm", 0.5572, 0.804, 0.4664], ["O", 0.6626, 0.7077, 0.8853], ["O", 0.2132, 0.1856, 0.347], ["O", 0.6929, 0.739, 0.6415], ["O", 0.2024, 0.1464, 0.6042], ["O", 0.8294, 0.1032, 0.7992], ["O", 0.6702, 0.6826, 0.4556], ["Tm", 0.6285, 0.0036, 0.3274], ["O", 0.5524, 0.5769, 0.2961], ["O", 0.4119, 0.2579, 0.5026], ["Tm", 0.3618, 0.7342, 0.7298], ["Tm", 0.3236, 0.4012, 0.7474], ["O", 0.5674, 0.1365, 0.3766], ["Tm", 0.9684, 0.2581, 0.2901], ["O", 0.0693, 0.3735, 0.8685], ["Y", 0.1841, 0.5283, 0.399], ["O", 0.8472, 0.0213, 0.2843], ["Tm", 0.7732, 0.916, 0.5852], ["O", 0.571, 0.8152, 0.7789], ["Tm", 0.9818, 0.7244, 0.7384], ["Tm", 0.6515, 0.5733, 0.3733], ["Tm", 0.7827, 0.9126, 0.8458], ["O", 0.8188, 0.3145, 0.2716], ["O", 0.4249, 0.95, 0.2878], ["O", 0.3327, 0.7434, 0.6392], ["O", 0.7698, 0.265, 0.4807], ["O", 0.4194, 0.4237, 0.3989], ["O", 0.8498, 0.7203, 0.2328], ["O", 0.1274, 0.6296, 0.7313], ["O", 0.9809, 0.2564, 0.5474], ["O", 0.8354, 0.7869, 0.3551], ["Tm", 0.8821, 0.844, 0.466], ["Y", 0.7842, 0.2815, 0.5838], ["O", 0.2267, 0.7425, 0.3737], ["O", 0.3842, 0.9298, 0.7574], ["O", 0.554, 0.4837, 0.7942], ["O", 0.6769, 0.1883, 0.7281], ["Y", 0.4409, 0.2604, 0.5992], ["O", 0.441, 0.5848, 0.6967], ["Tm", 0.521, 0.4796, 0.4869], ["O", 0.3035, 0.0441, 0.4271], ["O", 0.1334, 0.5988, 0.4861], ["O", 0.9709, 0.4822, 0.3908], ["O", 0.8342, 0.7897, 0.787], ["O", 0.3709, 0.4627, 0.8924], ["Tm", 0.0033, 0.7009, 0.349], ["O", 0.1165, 0.936, 0.7086], ["O", 0.5588, 0.8257, 0.5649], ["O", 0.9492, 0.6171, 0.8214], ["Tm", 0.8609, 0.5165, 0.2416], ["O", 0.8564, 0.0758, 0.6465], ["O", 0.0648, 0.6358, 0.2671], ["O", 0.1005, 0.2743, 0.7294], ["O", 0.5438, 0.4908, 0.5782], ["Tm", 0.4614, 0.6819, 0.8598], ["O", 0.7711, 0.9614, 0.4919], ["Y", 0.0829, 0.2449, 0.6296], ["O", 0.6583, 0.3583, 0.638], ["O", 0.2212, 0.878, 0.5528], ["O", 0.4435, 0.919, 0.4823], ["Y", 0.1105, 0.5574, 0.8272], ["O", 0.4387, 0.259, 0.278], ["O", 0.9725, 0.032, 0.8846], ["O", 0.2831, 0.7132, 0.8823], ["Tm", 0.1766, 0.4531, 0.5227], ["Tm", 0.2437, 0.2091, 0.4354], ["Tm", 0.4568, 0.6247, 0.6072], ["O", 0.1326, 0.3323, 0.4469], ["H", 0.1477, 0.1866, 0.2283], ["H", 0.5093, 0.2792, 0.25], ["H", 0.9484, 0.7929, 0.2319], ["H", 0.55, 0.8857, 0.2216], ["H", 0.5945, 0.966, 0.9148], ["H", 0.7178, 0.3599, 0.8946], ["H", 0.2884, 0.7881, 0.905], ["H", 0.2694, 0.4283, 0.891]]}, "definitions": "The barrier for holes is the channel's valence edge less the insulator's, and that for electrons is the insulator's conduction edge less the channel's. By our own rule, the glass's valence edge passes over one filled level for every 20 anions, which in oxides usually puts it 0.2 to 0.7 eV under the highest, and with nitrogen can put it further. Its conduction edge passes over up to as many empty levels that are spread over fewer than ten atoms.", "run_times": ["r²SCAN and HSE06 on the channel in our DFT code, 2 runs (3 to 12 atoms): 22 to 28 s each on 16 vCPUs (AMD EPYC, Intel Xeon).", "melt, quench and vibrations of the glass with PET-MAD, 6 runs (100 atoms): 1,908 to 2,593 s each on 4 vCPUs (AMD EPYC).", "r²SCAN relaxation of the glass in our DFT code, 6 runs (100 atoms): 196 to 420 s each on 16 vCPUs (AMD EPYC).", "levels of the glass in our DFT code, once with HSE06 and twice with dielectric-dependent PBE0, 6 runs (100 atoms): 284 to 430 s each on 16 vCPUs (AMD EPYC, Intel Xeon).", "melt and quench of the film with PET-MAD, 16 runs (122 atoms): 1,305 to 2,441 s each on 4 vCPUs (AMD EPYC).", "relaxation of the sheet on the film with PET-MAD and D3, 16 runs (158 atoms): 362 to 677 s each on 4 vCPUs (AMD EPYC, Intel Xeon).", "r²SCAN+rVV10 relaxation of the stack in our DFT code, 16 runs (158 atoms): 66 to 183 s each on 16 vCPUs (AMD EPYC, Intel Xeon)."]}